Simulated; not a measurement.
{"formula": "CoSeO3·H2O", "space_group": "P2_1/c", "property": "magnetic ordering temperature, exchange couplings and magnons", "method": {"name": "r²SCAN+U+rVV10 (U = 2.3 eV on Co) fit to collinear orders' energies, with a classical Monte Carlo", "program": "The DFT code and UppASD 6.0.2", "known_error": "On oxides and fluorides with a U it was mostly too low, and came within a quarter of the measured ordering temperature for 7 of 9 in our first test but only 1 of 11 in a second, where it gave 0.1 to 2 times the measured one, and it was far too high for a ferromagnetic iodide."}, "notes": ["These values belong to the calculated collinear order, which may well not be the real one, and another order would have others.", "The couplings are from the energies of collinear orders, with the relaxed crystal held. 18 runs were made, in cells of up to 64 atoms. The k-meshes have 15 to 32 points.", "The Curie–Weiss temperature is much rougher than an ordering temperature, and can have the wrong sign where couplings compete.", "A coupling's neighbours are the number of such pairs that an atom of its first site has, on average.", "With the same couplings, quantum spins S would have mean-field and Curie–Weiss temperatures (S + 1)/S times as large as these classical ones.", "With a U the couplings and magnons may still be too strong. Classical spins order too low, which can hide that in the temperature.", "The remaining notes are on the crystal's structure and ground state.", "In our tests on oxides, the gap in r²SCAN with a U missed measured ones by 0.5 eV on average, and was about as often too wide as too narrow.", "r²SCAN+U+rVV10 can choose the wrong magnetic order, or give one to a crystal that really has none."], "caution": "Some of these results are doubtful; see the notes after them.", "values": {"neel_temperature_K": null, "mean_field_temperature_K": null, "curie_weiss_temperature_K": -41, "model_keeps_the_order": null, "magnon_bandwidth_meV": null, "mean_spins_with_what_they_induce_μB": {"Co": 3.0}, "chief_couplings": [{"pair": "Co–Co", "distance_Å": 3.71, "neighbours": 2, "spins": "opposed", "J_meV": -2.13}, {"pair": "Co–Co", "distance_Å": 3.74, "neighbours": 2, "spins": "opposed", "J_meV": -2.08}, {"pair": "Co–Co", "distance_Å": 4.76, "neighbours": 2, "spins": "parallel", "J_meV": 0.25}, {"pair": "Co–Co", "distance_Å": 5.66, "neighbours": 2, "spins": "parallel", "J_meV": -1.22}, {"pair": "Co–Co", "distance_Å": 7.23, "neighbours": 1, "spins": "opposed", "J_meV": -0.14}]}, "structure": {"cell": {"a": 5.657, "b": 4.761, "c": 13.16, "beta": 103.16}, "sites": [["Co", "4e", 0.2383, 0.1829, 0.2315], ["H", "4e", 0.0255, 0.7093, 0.612], ["H", "4e", 0.3015, 0.7348, 0.1279], ["Se", "4e", 0.3317, 0.7316, 0.9016], ["O", "4e", 0.0676, 0.5859, 0.827], ["O", "4e", 0.1789, 0.6163, 0.6118], ["O", "4e", 0.309, 0.0708, 0.8696], ["O", "4e", 0.4836, 0.0865, 0.6747]], "relaxed_in": "r²SCAN+U+rVV10 (U = 2.3 eV on Co)", "starting_structure": "a calculated one from the Materials Project"}, "ground_state": {"method": "r²SCAN+U+rVV10", "program": "dft", "energy_above_hull_meV_per_atom": 8, "magnetic_order": "antiferromagnetic"}, "notes_on_the_results": {"notes": ["They are fitted to E = −Σ J e·e over pairs of unit vectors, so a positive J favours parallel spins. There are 9 couplings, out to 7.4 Å, which take in those of longer bonds. Of the couplings, 4 are too small to tell from none, and taken as none. The fit has no separate term for one bond within that reach, at 7.39 Å, so its coupling is either missing or taken in by others. The fit misses the energies by 0.08 meV per spin, where those energies span 8.6 meV per spin. With only 7 of the couplings it misses by 0.12, so the others may be standing in for something else, and the results are rough.", "All of one atom's couplings add up to: Co +6.64 meV. In such a sum each counts as positive where it favours this order. In the model, parallel spins lie 8.6 meV per spin above this order, with the structure held.", "Cooled in UppASD, the model ends in a spiral or canted state, 0.04 meV per spin below this order. That gain is 1.3% of the cooled state's energy. In that state the Co–Co pairs at 3.74 Å that are opposed in this order have a mean cosine of −0.86, and the Co–Co pairs at 5.66 Å that are parallel in this order have a mean cosine of +0.50. The gain is under twice what the fit misses its own energies by, so it doesn't show which state is really lower.", "In a classical Monte Carlo (UppASD) the cooled state orders at 8.8 K, against 26 K in mean field. Since that state isn't the collinear order that was calculated, neither of its temperatures is given as a value. In one direction its order has next to no stiffness, since its layers or chains are hardly coupled or since couplings cancel, and a lone layer or chain of such spins never quite orders. So the Monte Carlo's figure is only an estimate: the temperature at which the order spreads across the finite sample that was simulated, or across one of its layers. Whether and where the real crystal orders would depend on its anisotropy and on quantum fluctuations, which are left out."]}, "run_times": {"this_property": ["r²SCAN+U+rVV10 single point, 18 runs (spin-polarised): from 16 s (32 atoms, 32 k-points) to 28 s (64 atoms, 16 k-points) on 16 vCPUs, summing to 6.8 min.", "UppASD, classical Heisenberg Monte Carlo temperature scan with the model's ground state (4 spins and 18 couplings per cell, supercells of some thousands of spins): 44 s on 16 vCPUs (AMD EPYC).", "Together these used 2.0 vCPU-hours."]}}